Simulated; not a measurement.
{"formula": "Y3NTe3", "space_group": "Pnma", "property": "orbital make-up of the electronic states", "method": {"name": "r²SCAN+rVV10, with Löwdin's projections of the states", "program": "our DFT code", "known_error": "In our tests on 61 crystals, our DFT code and VASP agreed within 0.05 eV on a centre and 1 point on a share nine times in ten, but another choice of orbitals often changes a share by 10 to 60% of itself, and typically moves a centre by 0.1 eV, or by 0.3 for an early metal's d and 0.7 for a metal's p."}, "notes": ["Our DFT code projects the states on free atoms' orbitals, made orthogonal by Löwdin's method, and our own script averages over energy, so counts and shares are approximate.", "A shell's centre is the mean energy of the middle 80% of its filled states, over all its element's atoms, and its marks are the means around their 10% and 90% points. Its count includes its share of the bonds, so a formally empty shell has one too.", "What a shell has below the lowest energy that is counted, as in the 2s bands of N, O and F, is left out, so its count can be short.", "Energies are from the valence-band top, and states are counted down to −12 eV, or −17 for Te 5s. A shell may have gaps between its marks, so its centre is a mean and needn't be a level. Weight in a distant band can pull a mark far out, and the centre too.", "The shares of the highest filled and the lowest empty state are means over any states that are degenerate with them. Those within 0.3 eV can differ, since a flatter band nearby can outweigh that state.", "The rest of the states lies in shells that aren't named, such as most elements' outer s, or in no orbital, as between the atoms. Most metals' empty p shells aren't projected on, so their neighbours' counts and shares take in part of that weight.", "The d shell of Y is wide enough to take in part of the neighbours' states, so its weight in the filled states can be too high.", "These states are calculated without spin–orbit coupling, which would split Te 5p.", "The remaining notes are on the crystal's structure and ground state.", "Without spin–orbit coupling, a narrow gap in r²SCAN+rVV10 of a compound of Sb, Te, Hg or Tl can be too wide as well as too narrow.", "With spin–orbit coupling a gap in r²SCAN+rVV10 is usually too narrow, so it needn't be nearer the real one than the gap without."], "caution": "The crystal's structure or ground state is in some doubt; see the notes after the results.", "values": {"filled_shells": {"Y 4d": {"electrons_per_atom": 1.7, "centre_eV": -2.66, "lower_mark_eV": -7.7, "upper_mark_eV": -1.1}, "N 2p": {"electrons_per_atom": 4.1, "centre_eV": -2.33, "lower_mark_eV": -3.5, "upper_mark_eV": -1.2}, "Te 5s": {"electrons_per_atom": 1.7, "centre_eV": -10.69, "lower_mark_eV": -11.2, "upper_mark_eV": -9.3}, "Te 5p": {"electrons_per_atom": 4.6, "centre_eV": -2.26, "lower_mark_eV": -3.8, "upper_mark_eV": -0.8}}, "shares_within_0.3_eV_of_the_valence_band_top_percent": {"Te 5p": 78, "Y 4d": 11, "N 2p": 7, "Te 5s": 1, "the rest": 3}, "shares_within_0.3_eV_of_the_conduction_band_bottom_percent": {"Y 4d": 83, "Te 5p": 10, "N 2p": 1, "the rest": 6}, "shares_of_the_highest_filled_state_percent": {"Te 5p": 80, "Y 4d": 10, "N 2p": 6, "the rest": 3}, "shares_of_the_lowest_empty_state_percent": {"Y 4d": 84, "Te 5p": 8, "N 2p": 1, "Te 5s": 1, "the rest": 6}}, "structure": {"cell": {"a": 13.551, "b": 4.118, "c": 13.726}, "sites": [["Y", "4c", 0.0396, 0.25, 0.16], ["Y", "4c", 0.0526, 0.25, 0.6352], ["Y", "4c", 0.1856, 0.25, 0.8499], ["N", "4c", 0.0323, 0.25, 0.7927], ["Te", "4c", 0.1066, 0.25, 0.3997], ["Te", "4c", 0.28, 0.25, 0.179], ["Te", "4c", 0.376, 0.25, 0.4974]], "relaxed_in": "r²SCAN+rVV10", "starting_structure": "a calculated one from the Alexandria database"}, "ground_state": {"method": "r²SCAN+rVV10", "program": "our DFT code", "energy_above_hull_meV_per_atom": 39, "magnetic_order": "none"}, "notes_on_the_results": {"notes": ["The remaining notes are on the crystal's structure and ground state.", "The crystal lies 39 meV per atom above another structure of this formula, one from the Materials Project in space group P2_1/c.", "The ground state's band edges weren't searched for again with spin–orbit coupling, so its gap with that may be too wide."]}, "run_times": {"this_property": ["Our DFT code, r²SCAN+rVV10 single point with density of states (28 atoms, 63 k-points, 224-point k-mesh for the density of states): 3.1 min on 16 vCPUs (Intel Xeon)."]}}